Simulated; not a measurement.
{"formula": "RhV2S4", "space_group": "C2/m", "property": "plasma frequency and Fermi velocity", "method": {"name": "r²SCAN", "program": "The DFT code and BoltzTraP2 26.3.1", "known_error": "In our tests on 28 metals, its plasma frequencies missed the measured ones by 13% in the median and were mostly too high, most of all in the magnets Fe and FeSn, at 1.7 and 2.6 times the measured."}, "notes": ["BoltzTraP2 interpolated the bands from 1348 irreducible k-points. The sums over the Fermi surface are at 300 K, without spin–orbit coupling, averaged over magnetic domains. The plasma frequency is Drude's, unscreened. All electrons are taken to have one mean free path λ, which isn't calculated. Correlations that make electrons heavier are left out.", "These are the figures of the magnetic order that is given, and can change much with that order.", "The remaining notes are on the crystal's structure and ground state.", "Without a U, r²SCAN can turn an insulating sulfide or selenide with moments into a metal, as r²SCAN did GaV₄S₈ in our tests, though most such metals had no gap in HSE06 either.", "r²SCAN can give a metal moments that are too large, or that the real one lacks, and can choose the wrong order."], "caution": "The crystal's structure or ground state is in some doubt; see the notes after the results.", "structure": {"cell": {"a": 12.299, "b": 3.403, "c": 5.955, "beta": 115.83}, "sites": [["Rh", "2a", 0, 0, 0], ["V", "4i", 0.2628, 0, 0.3006], ["S", "4i", 0.113, 0, 0.4448], ["S", "4i", 0.3643, 0, 0.0212]], "relaxed_in": "r²SCAN", "starting_structure": "a calculated one, made by putting other elements into a structure from the Materials Project or the Crystallography Open Database and relaxing it with the learned potential PET-OMat"}, "values": {"plasma_frequency_eV": 1.77, "rms_fermi_velocity_1e5_m_per_s": 2.06, "resistivity_times_mean_free_path_1e-16_ohm_m2": 34.4, "lowest_plasma_frequency_eV": 1.47, "highest_plasma_frequency_eV": 1.94, "resistivity_times_mean_free_path_along_best_axis_1e-16_ohm_m2": 29.4, "resistivity_times_mean_free_path_along_worst_axis_1e-16_ohm_m2": 49.1}, "ground_state": {"method": "r²SCAN", "program": "dft", "energy_above_hull_meV_per_atom": 43, "magnetic_order": "antiferromagnetic"}, "notes_on_the_results": {"notes": ["The plasma frequency is 1.94 eV along b, 1.87 at 25° from [101] and 1.47 at 17° from [10−1], with a root mean square of 1.77. On their own k-mesh, these sums have 0.46 states per eV and atom at the Fermi level.", "The resistivity times λ is 29.4 × 10⁻¹⁶ Ω m² at 26° from [101], 30.4 along b and 49.1 at 15° from [10−1], with a harmonic mean of 34.4.", "The remaining notes are on the crystal's structure and ground state.", "A non-collinear magnetic order, of which none was calculated, is likely to be lower.", "In its magnetic order, a distortion strains the crystal by up to 0.2% and shifts atoms by up to 0.02 Å, which is averaged out in the structure that is given."]}, "run_times": {"this_property": ["r²SCAN single point with band energies, 6 runs (14 atoms, 448 k-points, spin-polarised): from 26 s (bands at 170 k-points) to 53 s (bands at 674 k-points) on 16 vCPUs (AMD EPYC), summing to 4.2 min.", "BoltzTraP2, band interpolation and Boltzmann transport, 3 runs (14 atoms, 12 bands): from 4 s (170 irreducible k-points) to 13 s (1,348 irreducible k-points) on 4 vCPUs (AMD EPYC), summing to 23 s.", "Together these used 69 vCPU-minutes."]}}